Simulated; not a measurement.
{"formula": "Y4C7", "space_group": "P2_1/c", "property": "lattice thermal conductivity", "of": {"temperature_K": 600}, "method": {"name": "the phonons' Boltzmann equation with three-phonon, four-phonon and isotope scattering but none by electrons, and wave-like tunnelling between branches, on forces from r²SCAN", "program": "The DFT code, phono3py 4.13 and FourPhonon 1.3, with our own scripts for the force constants", "known_error": "In our test of r²SCAN near 300 K on 44 crystals that are bonded in three dimensions, it lay typically 13% above single crystals' measured values and 50% above polycrystals', and one in ten was off by a factor of 2. None of those was a metal or a magnet, or held hydrogen."}, "notes": ["The conductivity is a mean over directions, for the perfect lattice as it is at 0 K, whether or not that survives to this temperature.", "The force constants were fitted to the forces in 70 randomly displaced supercells, without the long-range forces of Born charges, which need a gap.", "In r²SCAN the crystal has no gap, or one of under 0.1 eV. Heat that electrons carry, which is most of a good metal's, is left out, and so is their scattering of phonons. In our test, InAs, InSb and black phosphorus, whose calculated gaps are under 0.1 eV, came within 13% of their measured conductivities. Cu, TiC and θ-TaN came within 15% of the lattice's part in published calculations that have that scattering, but W was 4 times as high. Al was about 2 to 3.5 times as high as published even without it. TiN, HfN, TaC and NbC, which were checked for their high values, were 4 to 9 times as high as published lattice parts.", "The strongest bonds set the cubic forces' share, which says little of a loosely held atom.", "The carriers' medians are weighted by the heat that each mode carries, and that of the free path needn't be the product of the other two. These medians follow whichever modes still carry the heat, so more scattering can raise them.", "Branches are counted from the lowest at each wavevector.", "The phonons' mesh has 273 wavevectors, and a listed mode's share of the heat is that of all its equivalent wavevectors together. The modes nearest Γ also stand for the longer waves that the mesh misses, so their shares, and those of the lowest frequencies, depend on the mesh.", "Tunnelling between branches is in the conductivity, and is left out of the shares of the heat and of the medians.", "The grains' walls are taken to scatter every phonon. The values by axis within one grain have the bulk crystal's tunnelling.", "An element's sites are numbered in the order in which the structure lists them.", "The heat capacity and the diffusivity too are the vibrations' alone.", "The supercells' electrons are smeared by 0.2 eV, which weakens any anomaly that comes from the Fermi surface.", "Wavevectors q are in the reciprocal axes of the conventional cell."], "caution": "The crystal's structure or ground state is in some doubt; see the notes after the results.", "structure": {"cell": {"a": 3.712, "b": 13.71, "c": 6.471, "beta": 104.61}, "sites": [["Y", "4e", 0.0542, 0.1632, 0.1605], ["Y", "4e", 0.3675, 0.0553, 0.7397], ["C", "2a", 0, 0, 0], ["C", "4e", 0.2667, 0.6049, 0.0495], ["C", "4e", 0.3805, 0.6964, 0.0472], ["C", "4e", 0.4674, 0.2162, 0.9237]], "relaxed_in": "r²SCAN", "starting_structure": "a calculated one from the Materials Project"}, "values": {"conductivity_W_per_m_K": 3.1, "conductivity_by_axis_W_per_m_K": {"a": 3.7, "b": 2.9, "c": 2.8}, "isotopically_pure_conductivity_W_per_m_K": 3.1, "conductivity_in_100_nm_grains_W_per_m_K": 2.5, "conductivity_by_axis_within_one_100_nm_grain_W_per_m_K": {"a": 3.1, "b": 2.2, "c": 2.1}, "frequency_below_which_heat_is_carried_in_100_nm_grains_cm-1": {"50%": 77, "90%": 210}, "percent_of_heat_by_the_lowest_three_branches_in_100_nm_grains": 50, "lattice_thermal_diffusivity_mm2_per_s": 1.2, "isochoric_heat_capacity_MJ_per_m3_K": 2.51, "heat_carriers": {"median_free_path_nm": 19, "median_speed_km_per_s": 3.2, "median_lifetime_ps": 6.1, "percent_of_heat_capacity_that_carries_half_the_heat": 0.69}, "frequency_below_which_heat_is_carried_cm-1": {"50%": 71, "90%": 183}, "percent_of_heat_by_frequency_cm-1": {"0 to 50": 28, "50 to 100": 45, "100 to 150": 13, "150 to 200": 6, "200 to 250": 3, "250 to 300": 2, "over 300": 4}, "percent_of_heat_by_branch": {"1": 19, "2": 23, "3": 15, "4": 9, "5": 11, "6": 2, "7 to 66": 21}, "modes_that_carry_the_most_heat": [{"branch": 3, "at": "q = (0, 0, 1/7)", "equivalent_wavevectors": 2, "frequency_cm-1": 51, "speed_km_per_s": 6.4, "lifetime_ps": 18, "percent_of_heat": 4.5}, {"branch": 4, "at": "q = (0, 1/3, 0)", "equivalent_wavevectors": 2, "frequency_cm-1": 60, "speed_km_per_s": 6.3, "lifetime_ps": 11, "percent_of_heat": 3.4}, {"branch": 5, "at": "q = (1/13, 1/3, 0)", "equivalent_wavevectors": 4, "frequency_cm-1": 73, "speed_km_per_s": 5.9, "lifetime_ps": 8.1, "percent_of_heat": 3.3}, {"branch": 5, "at": "q = (0, 1/3, 1/7)", "equivalent_wavevectors": 4, "frequency_cm-1": 71, "speed_km_per_s": 5.6, "lifetime_ps": 7.8, "percent_of_heat": 2.8}, {"branch": 2, "at": "q = (1/13, 0, −1/7)", "equivalent_wavevectors": 2, "frequency_cm-1": 36, "speed_km_per_s": 3.7, "lifetime_ps": 31, "percent_of_heat": 2.6}, {"branch": 3, "at": "q = (1/13, 0, 0)", "equivalent_wavevectors": 2, "frequency_cm-1": 47, "speed_km_per_s": 6.4, "lifetime_ps": 10, "percent_of_heat": 2.4}, {"branch": 2, "at": "q = (0, 1/3, 0)", "equivalent_wavevectors": 2, "frequency_cm-1": 32, "speed_km_per_s": 3.8, "lifetime_ps": 21, "percent_of_heat": 2.3}, {"branch": 2, "at": "q = (1/13, 0, 0)", "equivalent_wavevectors": 2, "frequency_cm-1": 28, "speed_km_per_s": 3.8, "lifetime_ps": 27, "percent_of_heat": 2.2}], "heat_capacity_weighted_anharmonic_linewidth_percent_of_frequency": 3.5, "that_linewidth_without_four_phonon_scattering_percent": 2.4, "cubic_forces_at_classical_thermal_displacements_percent_of_harmonic": 22, "four_phonon_percent_of_heat_carrying_phonons_scattering": 12, "tunnelling_percent_of_conductivity": 12}, "ground_state": {"method": "r²SCAN", "program": "dft", "energy_above_hull_meV_per_atom": 0, "magnetic_order": "none"}, "notes_on_the_results": {"notes": ["The conductivity would be 15% higher without four-phonon scattering, and 1% lower in the relaxation-time approximation.", "Our own correction for the longest sound waves, which phono3py's mesh samples poorly, gives 15% of the conductivity.", "Tunnelling isn't calculated again for the mean values without four-phonon scattering, with one isotope of each element and in grains, but is held at 0.38 W/(m K).", "By the fitted force constants, the lowest optical mode at Γ is 56 cm⁻¹, with 91% of its kinetic energy on Y (54% on Y2 and 37% on Y1); and the lowest mode of the waves that double the cell, at q = (0, 1/2, 0), is 37 cm⁻¹, moving the atoms mostly along c, with 84% of its kinetic energy on Y (44% on Y2 and 40% on Y1) and 16% on C. Under 40 cm⁻¹ the fit can be off by tens of cm⁻¹, and can hide a weak instability.", "A separate calculation of its harmonic spectrum, by frozen waves, found no imaginary mode at its own wavevectors.", "The remaining notes are on the crystal's structure and ground state.", "The ground state's bands, in r²SCAN, touch or overlap only slightly, and that functional can close a real gap."]}, "run_times": {"this_property": ["Drawing of randomly displaced supercells: 3 s on 4 vCPUs (AMD EPYC).", "r²SCAN single point, 74 runs: from 20 s (66 atoms, 18 k-points) to 2.0 min (88 atoms, 18 k-points) on 16 vCPUs (AMD EPYC), summing to 54 min.", "phono3py and FourPhonon, phonon Boltzmann transport with three-phonon scattering and randomly sampled four-phonon processes, after a fit of force constants to given forces (22 atoms, 273 three-phonon q-points): 4.0 min on 16 vCPUs (AMD EPYC).", "Together these used 15 vCPU-hours."]}}